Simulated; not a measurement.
{"formula": "Ca3Ag4Al2", "space_group": "C2/m", "property": "relaxed structure and formation energy", "method": {"name": "r²SCAN", "program": "dft", "known_error": "On alloys and other crystals with few anions or none in our tests, it missed measured formation enthalpies by 0.05 eV per atom and volumes by 1.5% on average. Its competing phases and elements may have used any of our builds. Put on one zero, their energies agreed within 0.13 meV per atom in nine of ten, but about one magnetic run in fifty ended in another state."}, "notes": ["A learned potential took the relaxation's first steps, and DFT finished it. No distortion of lower symmetry was looked for, except any that an order of spins or orbitals brings, so the crystal may be unstable against one.", "The hull is built from a list of measured and predicted phases of these elements, in the same method. Most of those were relaxed by a learned potential and then loosely by DFT, which in a few left the potential's cell as it was.", "In our tests the cohesive energies of 22 transition metals missed by 0.4 eV per atom on average, and a compound carries its elements' errors in proportion.", "The states at the Fermi level are averaged over about 0.1 eV.", "A label such as Ca1 counts that element's sites, in the structure's order.", "The formation energy is relative to fcc Ca, fcc Ag and fcc Al.", "Our list of phases has no other structure of this formula, so none was compared."], "structure": {"cell": {"a": 11.051, "b": 4.636, "c": 8.803, "beta": 113.3}, "sites": [["Ca", "2a", 0, 0, 0], ["Ca", "4i", 0.3628, 0, 0.3077], ["Ag", "4i", 0.0919, 0, 0.4161], ["Ag", "4i", 0.2744, 0, 0.9235], ["Al", "4i", 0.3369, 0, 0.664]], "relaxed_in": "r²SCAN", "before_relaxation": {"source": "a calculated one from the Alexandria database", "space_group": "C2/m", "cell": {"a": 11.066, "b": 4.69, "c": 8.839, "beta": 113.08}, "sites": [["Ca", "2a", 0, 0, 0], ["Ca", "4i", 0.3614, 0, 0.3092], ["Ag", "4i", 0.0919, 0, 0.4149], ["Ag", "4i", 0.2763, 0, 0.9242], ["Al", "4i", 0.3393, 0, 0.666]]}}, "values": {"formation_energy_eV_per_atom": -0.288, "energy_above_hull_meV_per_atom": 37, "cohesive_energy_eV_per_atom": 3.06, "band_gap_eV": 0.0, "states_at_fermi_level_per_eV_per_atom": 0.51, "unenhanced_sommerfeld_coefficient_mJ_per_K2_per_mol_of_atoms": 1.21, "density_g_per_cm3": 4.86, "volume_Å3_per_atom": 23.01, "magnetic_order": "none", "dimensions_of_bonding": 3, "is_polar": false, "nearest_neighbours_Å": {"Ag–Al": 2.63, "Ca–Ag": 3.06}, "neighbours": {"Ca1": "8 Ag (4 at 3.27, 2 at 3.36 and 2 at 3.39 Å) and 4 Al at 3.63 Å", "Ca2": "8 Ag at 3.06 to 3.48 Å, 4 Al (1 at 3.23, 1 at 3.26 and 2 at 3.28 Å) and 1 Ca at 3.54 Å", "Ag1": "3 Al (2 at 2.63 and 1 at 2.72 Å), 1 Ag at 2.95 Å and 6 Ca at 3.25 to 3.48 Å", "Ag2": "1 Al at 2.63 Å, 2 Ag at 2.84 Å and 6 Ca at 3.06 to 3.36 Å", "Al": "4 Ag (3 at 2.63 and 1 at 2.72 Å), 6 Ca at 3.23 to 3.63 Å and 2 Al at 3.61 Å"}, "lowest_mixture_of_other_formulas": [{"formula": "Ca2Ag3Al", "space_group": "P6_3/mmc", "share_of_atoms": 0.833, "formation_energy_eV_per_atom": -0.317, "structure_is_from": "Alexandria"}, {"formula": "Ca2AgAl3", "space_group": "P6_3/mmc", "share_of_atoms": 0.167, "formation_energy_eV_per_atom": -0.367, "structure_is_from": "Alexandria"}], "energy_above_that_mixture_meV_per_atom": 37}, "notes_on_the_results": {"notes": ["No lower state came from starting with parallel spins."]}, "run_times": {"relaxation_and_ground_state": ["The learned potential PET-MAD, first guess at the structure, which DFT may not use (9 atoms): 10 s on 4 vCPUs (AMD EPYC).", "r²SCAN single point, 2 runs (9 atoms): 15 s (192 k-points, light settings) and 18 s (50 k-points, spin-polarised) on 4 vCPUs (AMD EPYC).", "r²SCAN single point, 3 runs (9 atoms): from 9 s (192 k-points, spin-polarised, light settings) to 12 s (432 k-points) on 16 vCPUs (AMD EPYC), summing to 32 s.", "r²SCAN relaxation, 2 runs (9 atoms, 4 steps): 9 s (192 k-points) and 21 s (432 k-points) on 16 vCPUs (AMD EPYC).", "r²SCAN single point with band energies (9 atoms, 240 k-points, bands at 298 k-points): 23 s on 16 vCPUs (AMD EPYC).", "Together these used 26 vCPU-minutes."]}}